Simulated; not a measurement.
{"formula": "Sr2Pt4AuSn3", "space_group": "P-4m2", "property": "optical response and colour of a metal", "method": {"name": "r²SCAN", "program": "dft", "known_error": "In our tests on 21 metals, its reflectance near 633 nm missed the measured one by 4 percentage points in the median, but by 19 to 28 in copper, TiN and AuAl₂, and in an earlier test by 38 in VN."}, "notes": ["The spectrum is that of independent particles, without local fields or spin–orbit coupling. The free electrons' damping isn't calculated, but taken as 0.1 eV. The transitions between bands are smeared by 0.1 eV, and their lifetimes, which would smooth peaks and dips, are left out.", "A reflectance is a flat surface's at normal incidence, and the colour is that of its mirror reflection in daylight. They and ε are means over polarisations. The film is free-standing and has that mean ε, and the sunlight is AM1.5G. The sphere is far smaller than the wavelength, and a value for a range is a mean over photon energy.", "The lowest plasmon is taken as the first energy at which ε₁ rises through zero with an ε₂ under 2, or under 5 if that zero is sharp. The strongest peak of energy loss can lie far higher. Over 8 eV ε₁ often grazes zero, so the plasmon can be many eV wide, and another zero could have counted. Its energy hasn't been tested against measurement."], "structure": {"cell": {"a": 4.578, "c": 10.87}, "sites": [["Sr", "2g", 0, 0.5, 0.2547], ["Pt", "1a", 0, 0, 0], ["Pt", "1b", 0.5, 0.5, 0], ["Pt", "2g", 0, 0.5, 0.6359], ["Au", "1c", 0.5, 0.5, 0.5], ["Sn", "1d", 0, 0, 0.5], ["Sn", "2g", 0, 0.5, 0.8751]], "relaxed_in": "r²SCAN", "starting_structure": "a calculated one from the Alexandria database"}, "values": {"unscreened_plasma_energy_of_free_electrons_eV": 4.72, "least_unscreened_plasma_energy_over_polarisations_eV": 3.53, "polarisation_of_plasmon_and_onset": "across c", "lowest_plasmon_eV": 11.98, "interband_onset_eV": null, "reflectance_percent": {"450 nm": 49, "550 nm": 51, "633 nm": 56, "650 nm": 58}, "permittivity_at_633_nm": {"ε1": -5.6, "ε2": 11}, "interband_ε2": {"0.5 eV": 69, "0.75 eV": 45, "1 eV": 23, "1.25 eV": 20, "1.5 eV": 17, "2 eV": 10, "3 eV": 7.7, "5 eV": 5.6}, "plasmonic_quality_−ε1/ε2_at_633_nm": 0.52, "colour_CIELAB": {"L*": 77, "a*": 1, "b*": 3, "C*": 3}, "sunlight_absorbed_by_an_opaque_piece_percent": 37, "daylight_through_a_10_nm_film_percent": 37, "width_of_hyperbolic_range_eV": 0.0, "absorption_of_a_small_sphere_in_water_um2_per_um3": {"400 to 700 nm": 27, "700 to 1350 nm": 6.1}, "mean_interband_ε2_from_800_to_2500_nm": 32}, "ground_state": {"method": "r²SCAN", "program": "dft", "energy_above_hull_meV_per_atom": 46, "magnetic_order": "none"}, "notes_on_the_results": {"notes": ["The free electrons' plasma energy is 4.72 eV (5.2 across c and 3.5 along c). The plasmon is given for light polarised across c, where the crystal conducts best. That polarisation's ε₁ first rises through zero at 2.16 eV, but with an ε₂ of 11 that is too damped to count as a plasmon. The lowest zero that is sharp, or has little loss, is the plasmon at 11.98 eV.", "Up to 8 eV, the mean ε₂ of the transitions between bands has a local peak of 6.3 at 5.5 eV. For light polarised across c, the ε₂ of the transitions between bands is already over 1 at 0.3 eV, the lowest energy that is looked at, so no onset is given. A clear window, in which it stays under 1 just above the plasmon, is looked for only where the plasmon lies under 5 eV.", "At 633 nm, by axis, ε is −3.4 + 10i across c and −9.9 + 11i along c. Depending on the polarisation, it reflects 51% across c and 67% along c, a contrast of 16 points.", "Between 0.5 and 5 eV, a small sphere of it in water absorbs with its most prominent peak at 3.88 eV, where its cross-section for each volume is 61 μm² per μm³ and ε is −1.2 + 5.3i for the polarisation that absorbs most. The sphere's plasmon needs ε₁ near −3.5 and a small ε₂.", "From 3.69 eV to 4.17 eV, ε₁ is negative for one polarisation and positive for another, and that is the widest of several such stretches. But to count as hyperbolic it has to be larger in size than ε₂ in both, and no such range is 0.05 eV wide. Within that stretch it comes nearest at 3.94 eV, where ε is −0.97 + 5.1i across c and 0.82 + 4.4i along c."]}, "run_times": {"this_property": ["r²SCAN single point with independent-particle optics (10 atoms, 256 k-points, 128-point k-mesh for the optics, 176 bands, k·p interpolation between the k-points): 2.8 min on 4 vCPUs (AMD EPYC)."]}}